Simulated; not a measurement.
{"formula": "MgMoN2", "space_group": "P6_3/mmc", "property": "point defect", "of": {"defect": "Mg on Mo's site"}, "method": {"name": "HSE06 supercell at one k-point, with the atoms held where r²SCAN left them after a search in PBEsol, and corrected for its size", "program": "VASP 6.6.1, with our DFT code for the band gap and the permittivities, and pydefect 0.10.1 for the correction", "known_error": "This sort of defect wasn't checked systematically, but donors' levels deeper than 0.1 eV were 0.3 eV from measured ones on average, and anion vacancies' 0.5 eV."}, "notes": ["Charges from 0 to −2 were calculated, in a supercell of 96 atoms whose images lie 10.1 Å apart. There, at one mean-value k-point, away from Γ, VASP relaxed eight defect structures with PBEsol, and then, with r²SCAN, the best at each charge that the defect held. A relaxation stops, often at its first step in the second functional, once it is predicted to gain under 4 meV more in the first or 8 meV in the second, and that gain is counted. One that runs out of steps may have up to 50 meV left. The size correction (after Kumagai and Oba) uses a static permittivity of 11.0 to 17.3 by axis."], "caution": "Some of these results are doubtful; see the notes after them.", "values": {"host_band_gap_eV": 1.24, "stable_charges": null, "transition_levels": [{"charges": "0/-1", "above_valence_band_eV": null, "below_conduction_band_eV": null}, {"charges": "-1/-2", "above_valence_band_eV": 0.36, "below_conduction_band_eV": 0.88}]}, "structure": {"cell": {"a": 2.909, "c": 10.527}, "sites": [["Mg", "2a", 0, 0, 0], ["Mo", "2c", "1/3", "2/3", 0.25], ["N", "4f", "1/3", "2/3", 0.6275]], "relaxed_in": "r²SCAN", "starting_structure": "a measured one from the Crystallography Open Database"}, "ground_state": {"method": "r²SCAN", "program": "our DFT code", "energy_above_hull_meV_per_atom": 0, "magnetic_order": "none"}, "notes_on_the_results": {"notes": ["VASP then ran HSE06 on four of the defect's structures and on the perfect cell, with the atoms held. Those are the states that were stable in r²SCAN or might become so, and the hybrid hasn't tested any other charge. The valence-band top is the perfect cell's highest level, moved by r²SCAN's step from its k-point to the true top, and the gap of 1.2 eV is HSE06's by our DFT code.", "The study in r²SCAN has these doubts. A separate search, for the crystal's doping limits, found this defect lower, with a formation energy at the valence-band top of 4.11 eV at a charge of −3. So which charges are stable isn't settled, nor is any level or energy that this undercuts. The hybrid ran only on its structures, so a level beside a charge of −3 isn't settled here either.", "As the Fermi level rises through the gap, the defect's charge seems to go from 0 to −1, then −2. (0/−1) isn't settled: at a charge of 0, a further hole may well be held like the one before it, but this method can't show by how much. (−1/−2) lies 0.36 eV above the valence-band top and 0.88 eV below the conduction-band bottom. It isn't known whether the defect can turn positive.", "Counting from the valence-band top, the study from r²SCAN's energies, in the same gap, has (0/−1) not settled; (−1/−2) at 0.33 eV.", "At a charge of −2, it has 6 N at 2.19 Å, where Mo had 6 N at 2.12 Å. At a charge of −1, with one unpaired electron and 87% of the atoms' spin on six Mo, it has 6 N at 2.18 Å, where Mo had 6 N at 2.12 Å.", "These further numbers aren't settled. By HSE06's own states, at 0, −1 and −2, (0/−1) lies 0.16 eV inside the valence band.", "No charge more negative than −2 was calculated, though it may reach one, so a level may be missing. This Mg has four valence electrons fewer than the Mo that it replaces, so the defect could take electrons as far as a charge of −4, and may well have further acceptor levels. Only the nearest neighbours are listed, so longer bonds may be left out.", "The remaining notes are on the crystal's structure and ground state.", "At its size, the gap in r²SCAN is typically 20 to 40% too narrow, by our tests, and can be under half the real one."]}, "run_times": {"this_property": ["Our DFT code, r²SCAN single point (8 atoms, 192 k-points): 4 s on 4 vCPUs (AMD EPYC).", "Our DFT code, HSE06 single point with band energies (8 atoms, 243 k-points, bands at 1 k-point): 13 s on 16 vCPUs (AMD EPYC).", "Our DFT code, HSE06 single point (8 atoms, 243 k-points): 11 s on 16 vCPUs (AMD EPYC).", "Our DFT code, r²SCAN single point with band energies (8 atoms, 300 k-points, bands at 4 k-points): 5 s on 4 vCPUs (AMD EPYC).", "Our DFT code, r²SCAN DFPT Γ-point phonons, permittivity and Born charges with their ground state (8 atoms, 243 k-points, 243-point k-mesh for the density and further k-points of its own for the field's response): 12 s on 16 vCPUs (AMD EPYC).", "pydefect, finite-size charge corrections, 11 runs: 2 to 6 s each on 4 vCPUs, summing to 30 s.", "Its runs, timed or not, include those on the perfect crystal, and the semilocal search for the defect's structures."]}}